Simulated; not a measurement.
{"formula": "BaSr15", "space_group": "P4/mmm", "property": "surface energy and work function", "of": {"face": "(1 1 4)", "termination": "BaSr15, with BaSr15 at 3.55 Å beneath it as cut"}, "method": {"name": "r²SCAN on a slab", "program": "dft", "known_error": "In our r²SCAN tests on four faces of Fe and Ni, work functions were 0.25 to 1.0 eV too low, and Fe's mean surface energy matched measurement; other magnets' are untested."}, "notes": ["The slab was started in the crystal's magnetic order, and no other was tried at the face.", "The surface stress is rough: in our test on one face of a metal, it went from 0.8 to 1.9 N/m with the mesh and the thickness.", "The cut breaks 16.1 Sr–Sr (4.32 to 4.41 Å) and 2.3 Ba–Sr (4.33 to 4.41 Å) bonds per nm², for the two new faces together.", "The slab is bare and stoichiometric. A learned potential (PET-OMat) chose its cut and starting positions, from which r²SCAN relaxed it. A reconstruction may have been missed, and no other thickness was tried."], "caution": "Some of these results are doubtful; see the notes after them.", "values": {"surface_energy_J_per_m2": 0.32, "work_function_eV": 2.69, "tensile_surface_stress_averaged_over_directions_N_per_m": 0.0, "outer_atoms_move_out_from_slab_middle_A": {"Sr": {"least": -0.14, "greatest": -0.02}, "Ba": -0.04}}, "structure": {"cell": {"a": 6.125, "c": 24.692}, "sites": [["Ba", "1a", 0, 0, 0], ["Sr", "1b", 0, 0, 0.5], ["Sr", "1c", 0.5, 0.5, 0], ["Sr", "1d", 0.5, 0.5, 0.5], ["Sr", "2g", 0, 0, 0.2527], ["Sr", "2h", 0.5, 0.5, 0.2529], ["Sr", "4i", 0, 0.5, 0.1287], ["Sr", "4i", 0, 0.5, 0.3765]], "relaxed_in": "r²SCAN", "starting_structure": "a guess, made by putting other elements into another crystal's structure, and relaxing or resizing it with learned potentials", "slab": {"atoms": 48, "thickness_A": 10.6, "surface_cell": {"a": 8.66, "b": 30.16, "gamma": 90.0}}}, "ground_state": {"method": "r²SCAN", "program": "dft", "energy_above_hull_meV_per_atom": 9, "magnetic_order": "ferromagnetic"}, "notes_on_the_results": {"notes": ["The atoms of so soft a crystal can stay where the learned potential left them, with forces under the limit, so the outer atoms' moves are unsure.", "The final run, on a finer mesh than the relaxation's, leaves forces of up to 0.10 eV/Å, so the moves are rough.", "The remaining notes are on the crystal's structure and ground state.", "DFT often gives a metal weak moments that the real one lacks, so this one's may not be real."]}, "run_times": {"this_property": ["The learned potential PET-OMat, first guess at the structure, which DFT may not use (16 atoms): 10 s on 4 vCPUs (AMD EPYC).", "The learned potential PET-OMat, screening and relaxations of candidate slabs, 3 runs (at most 96 atoms): from 26 s (1 face) to 2.4 min (15 faces) on 16 vCPUs, summing to 3.5 min.", "r²SCAN relaxation in a fixed cell, 4 runs (spin-polarised, cell with vacuum): from 68 s (16 atoms, 36 k-points, 3 steps) to 13 min (48 atoms, 10 k-points, 4 steps) on 16 vCPUs (AMD EPYC), summing to 19 min.", "r²SCAN single point, 7 runs (spin-polarised): from 77 s (16 atoms, 81 k-points, cell with vacuum) to 30 min (16 atoms, 266 k-points) on 16 vCPUs (AMD EPYC), summing to 50 min.", "Together these used 19 vCPU-hours.", "These runs were for 4 cuts of its faces together."]}}